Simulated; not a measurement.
{"formula": "Fe3Pt4Cu", "space_group": "P4/mmm", "property": "magnetic moments under pressure", "method": {"name": "r²SCAN, from cells of slightly less and more volume with the shape and atoms relaxed, at 0 K", "program": "dft", "known_error": "In our tests of r²SCAN on three strongly magnetic metals, the net moment's fall with pressure was within 12% of the measured one in two of them, but three times too small in YFe₂, and in 29 crystals whose d ln m/d ln V was 1 or more, another meta-GGA found no magnetic order in half, and typically differed by a factor of two in the rest."}, "notes": ["The values leave out spin–orbit coupling.", "The remaining notes are on the crystal's structure and ground state.", "r²SCAN puts the magnetic metals Cr, Fe and Co too low in energy beside many of their compounds, so one that has been made can seem unstable, most of all where that element is among its competing phases.", "r²SCAN can give a metal moments that are too large, or that the real one lacks, and can choose the wrong order."], "structure": {"cell": {"a": 2.745, "c": 14.645}, "sites": [["Fe", "1a", 0, 0, 0], ["Fe", "2g", 0, 0, 0.253], ["Pt", "2h", 0.5, 0.5, 0.1261], ["Pt", "2h", 0.5, 0.5, 0.3762], ["Cu", "1b", 0, 0, 0.5]], "relaxed_in": "r²SCAN", "starting_structure": "a calculated one, made by putting other elements into a structure from the Materials Project or the Crystallography Open Database and relaxing it with the learned potential PET-OMat"}, "values": {"log_moment_slope_with_log_volume": 0.41, "hydrostatic_bulk_modulus_GPa": 216}, "ground_state": {"method": "r²SCAN", "program": "dft", "energy_above_hull_meV_per_atom": 22, "magnetic_order": "ferromagnetic"}, "notes_on_the_results": {"notes": ["With 2% less and more volume (steps of 0.02 in ln V), and the shape and atoms relaxed, in the same magnetic order, the pressure changes by +4.54 and −4.10 GPa, which is a bulk modulus of 216 GPa. Each 1% of volume changes a by 0.33% and c by 0.34%.", "The integral of the spin density's size, which is 1.50 μB per atom, changes by −0.83% when squeezed and by +0.80% when stretched, so d ln m/d ln V is 0.41. The net moment changes by −0.081 and +0.078 μB per formula unit."]}, "run_times": {"this_property": ["r²SCAN relaxation in a fixed cell, 5 runs (8 atoms, 784 k-points, spin-polarised): from 14 s (1 step) to 22 s (3 steps) on 16 vCPUs (AMD EPYC), summing to 99 s."]}}